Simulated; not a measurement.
{"property": "adsorption energy", "adsorbate": "H2", "adsorbate_name": "hydrogen", "adsorbate_formula": "H2", "surface": "a free monolayer of WSe₂", "series": ["Adsorption of light diatomic gases on a free monolayer of WSe₂, changing the molecule", "Adsorption of H2 on layered materials, changing the material"], "definition": "The energy of the slab with one adsorbate, less those of the relaxed clean slab and the free adsorbate, so that a negative one means binding. It has no zero-point, thermal or spin–orbit term.", "method": "Plane-wave PAW DFT, with a dipole correction and Gaussian smearing of 0.01 eV, extrapolated to none. r²SCAN+rVV10 relaxed the slabs at a cutoff of 570 eV with a shifted 2×2 mesh. rev-vdW-DF2, RPBE-D3, HSE06-D3 and ωB97M-V are self-consistent single points on those structures, at 510 eV (570 for ωB97M-V). D3 is the dftd3 library's, with zero damping for RPBE and Becke–Johnson damping for HSE06. The free adsorbate is in a box, at Γ. The DFT code's cutoffs are the middle of a smooth edge, and its single points have its search for lower electronic states. The slab's runs have no spin, and that with the adsorbate was tested for a magnetic state.", "slab": "The sheet has the bulk crystal's lattice, and one atom is held so that it can't drift. Its cell has 32 Se and 16 W, and one adsorbate on one side, which is 0.66 per nm².", "search": "The learned potential PET-MAD with D3 proposed poses from 80 starts and 24 further moves. DFT took a few steps in 4 trials, and went on to relax 3. The search was for the whole molecule, and didn't look for its reactions, whose products may lie much lower. Starts were put in contact, so a barrier may lie between the gas and a structure here.", "known_errors": "Against 9 measured energies of hydrocarbons, N₂ and CO on graphite or graphene, r²SCAN+rVV10 passed our check. It missed them by 0.01 eV on average (3% of their mean), and changes between like cases by 0.02 eV (7%). The other methods' errors in the energies were 6% in rev-vdW-DF2 and 6% in RPBE-D3. No other layered crystal was checked, so this case counts as unchecked. In 76 adsorptions of molecules on silicon and, less often, its oxide and nitride, mostly weak ones, the mean differences from our values corrected to CCSD(T) were 8% (0.05 eV) for r²SCAN+rVV10, 10% for rev-vdW-DF2, 12% for ωB97M-V, 15% for RPBE-D3 and 17% for HSE06-D3. In 70 random cases, two searches that were at least as thorough as this one differed by over 0.05 eV in five (by up to 1.2 eV, or about 50%), and in a sixth only one of them found a minimum with the molecule whole. So a lower structure is missed in a few per cent or more. In 25 cases, 1.3 to 2 times the area moved the energy by 0.02 eV on average (1%), and 0.19 at most. In 27 cases on nine crystalline faces, a slab half as thick again moved it by 0.01 eV on average (1%) and 0.08 at most, but on rutile TiO₂(110) the thickness moved it by up to 0.3 eV (12%).", "adsorption_energy_eV": {"r²SCAN+rVV10": -0.03, "rev-vdW-DF2": -0.04, "RPBE-D3": -0.06, "HSE06-D3": -0.07, "ωB97M-V": -0.05}, "agreement": "The 5 functionals agree on the sign. They span 0.04 eV, where r²SCAN+rVV10's value is nearly zero.", "in_r²SCAN+rVV10": {"geometry": {"about": "A bond here is a distance within 0.4 Å of the sum of two covalent radii, or 0.3 Å with H.", "binding": "No atom of it is within bonding distance of the surface, and it has no ordinary hydrogen bond.", "pair_that_comes_nearest_to_a_bond_ang": {"adsorbate H to surface Se": 3.38}, "height_of_its_lowest_H_over_the_outermost_Se_ang": 2.88, "its_most_changed_bonds_free_and_adsorbed_ang": {"H–H": [[0.741, 0.743]]}, "largest_move_in_the_slab_but_for_H_ang": {"Se": 0.0}, "shortest_distance_to_its_periodic_images_ang": 13.02}, "parts_of_the_energy_eV": {"straining_the_slab": 0.0, "straining_the_adsorbate": 0.0, "joining_the_two_in_those_shapes": -0.03}, "rVV10's_term_within_the_whole_eV": -0.03, "bader_charges_e": {"net_on_the_adsorbate's_atoms": -0.01}, "dipole_of_the_free_adsorbate_debye": 0.0, "shift_of_the_vacuum_level_on_adsorption_eV": -0.01, "vibrations": {"about": "Harmonic and unscaled. The slab is fixed. Modes against the surface are rough, and those under 100 cm⁻¹ aren't listed.", "free_per_cm": [4434], "adsorbed_per_cm": [4403, 109], "change_of_zero_point_energy_on_adsorption_eV": 0.02}, "structure": {"about": "In Å, from the slab's nearest atom, with z along the outward normal.", "cell_ang": [[13.2, 0.0, 0.0], [-6.6, 11.431, 0.0], [0.0, 0.0, 20.0]], "adsorbate": ["H 0.02 -1.77 2.88", "H -0.04 -1.96 3.59"], "nearest_atoms_of_the_slab": ["Se 0.00 0.00 0.00", "Se 1.65 -2.86 0.00", "Se -1.65 -2.86 0.00", "W 0.00 -1.91 -1.66", "Se 3.30 0.00 0.00", "Se -3.30 0.00 0.00", "Se 0.00 -5.72 0.00", "W 1.65 0.95 -1.66", "W -1.65 0.95 -1.66", "W 3.30 -1.91 -1.67"]}}, "orbital_levels_from_the_vacuum_eV": {"about": "A thin slab's edges differ from a thick crystal's, and may be those of either face. An empty level within 1.2 eV of the vacuum is left out.", "r²SCAN+rVV10": {"clean_slab_over_the_whole_zone": {"highest_filled": -5.35, "lowest_empty": -3.65}, "free_adsorbate": {"highest_filled": -10.78}, "clean_slab_on_the_mesh": {"highest_filled": -5.4, "lowest_empty": -3.58}, "with_the_adsorbate_on_the_mesh": {"highest_filled": -5.4, "lowest_empty": -3.57, "shares_of_those_on_the_adsorbate": [0.0, 0.0]}}, "HSE06": {"clean_slab_over_the_whole_zone": {"highest_filled": -5.48, "lowest_empty": -3.44}, "free_adsorbate": {"highest_filled": -11.59}, "clean_slab_on_the_mesh": {"highest_filled": -5.54, "lowest_empty": -3.36}, "with_the_adsorbate_on_the_mesh": {"highest_filled": -5.54, "lowest_empty": -3.36, "shares_of_those_on_the_adsorbate": [0.0, 0.0]}}}, "runs_below": "They are those on the slab with its adsorbate, and any that ran out of memory. The references' had like inputs, and are left out with their warnings. The first steps were stopped after six on purpose, which the DFT code can call a failure.", "run_times": ["search for poses with the learned potential PET-MAD-S 1.6.0 and D3 (50 atoms): 150 s on 16 vCPUs (Intel Xeon).", "r²SCAN+rVV10 first steps from several poses in the DFT code (50 atoms): 579 s on 8 vCPUs (AMD EPYC).", "r²SCAN+rVV10 relaxation, 2 runs (50 atoms): 110 to 134 s each on 8 vCPUs (AMD EPYC, Intel Xeon).", "r²SCAN+rVV10 forces at displaced structures, for vibrations, in the DFT code (50 atoms): 1,183 s on 8 vCPUs (Intel Xeon).", "r²SCAN+rVV10 single point, 2 runs (50 atoms): 553 to 982 s each on 8 vCPUs (AMD EPYC).", "rev-vdW-DF2 and RPBE single points (50 atoms): 102 s on 8 vCPUs (Intel Xeon).", "HSE06 single point (50 atoms): 1,353 s on 8 vCPUs (Intel Xeon).", "run in the DFT code that needed more memory: 4,953 s on 8 vCPUs (Intel Xeon).", "ωB97M-V single point (50 atoms): 2,664 s on 16 vCPUs (Intel Xeon)."]}